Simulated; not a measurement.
{"title": "Selective deposition: MoOF₄ [tetrafluorooxomolybdenum] on a layer of the inhibitor SiMe₂(NMe₂)₂ [bis(dimethylamino)dimethylsilane] on amorphous SiO₂ with 4.1 OH per nm²", "layer": {"each_molecule_binds_by": "SiMe₂(NMe₂)₂ + H* → SiC₄H₁₂N* + C₂H₇N", "molecules_in_the_full_cell": 3, "molecules_per_nm2": 2.1, "note": "The layer is taken as given here, whether or not it would form and last at a process's temperature."}, "notation": "A star marks what is bound to the surface, and an inhibitor's group is written as its formula in square brackets.", "series": [{"series": "Selective deposition: MoOF₄ [tetrafluorooxomolybdenum] on a layer of SiMe₂(NMe₂)₂ [bis(dimethylamino)dimethylsilane] on each surface", "what_changes": "the surface"}, {"series": "Selective deposition: each precursor on a layer of SiMe₂(NMe₂)₂ [bis(dimethylamino)dimethylsilane] on amorphous SiO₂ with 4.1 OH per nm²", "what_changes": "the precursor"}, {"series": "Selective deposition: MoOF₄ [tetrafluorooxomolybdenum] on a layer of each inhibitor on amorphous SiO₂ with 4.1 OH per nm²", "what_changes": "the inhibitor"}], "method": {"slab": "The slab was cut from a glass that the learned potential PET-MAD-S 1.6 quenched from the melt, and that r²SCAN+rVV10 relaxed to zero stress. Its lower part is held, and the cut bonds there are capped with H or OH. That potential chose which silanols to condense, and annealed the top, and r²SCAN+rVV10 then chose among several forms. Learned potentials proposed the layer's packing. For this record DFT relaxed all but the 34 held atoms of the slab's 152 (Si₃₂C₁₂H₄₅N₃O₆₀), in a periodic cell of 12.05 by 12.04 Å at 91° (1.45 nm²) that is 30 Å high. Those atoms and that height are the full layer's.", "dft": "Plane-wave PAW DFT, with a cutoff of 570 eV (around which the plane waves fade out), the Γ point alone, Gaussian smearing of 0.01 eV and a dipole correction. Each gas is one molecule in a box, at the same cutoff. Structures were converged on r²SCAN+rVV10's own forces, to 0.05 eV/Å, or at worst 0.1, unless a doubt says otherwise, by our optimiser, in which a learned potential only chooses the next point. Each energy is then a single point with a search for lower electronic states, magnetic ones included. The values in HSE06-D3(BJ), optB88-vdW and rev-vdW-DF2 are such single points on r²SCAN+rVV10's structures, and not those methods' own minima or saddles.", "search": "The structures were proposed by the potential PET-MAD (PET-MAD-S 1.6, learned from r²SCAN without spin), with D3(BJ) added. For binding, the whole precursor was dropped on the layer from up to 32 starts, and the lowest were briefly annealed with the layer. A reaction's own start counts as bound too, unless the potential's way in to it has a hump that would hinder it. A lower start behind such a hump is noted, or listed as a reaction if it binds by over 1.8 eV. Each search's energies count from the lowest, in DFT, of a few forms of the layer alone, among them any lower one that it had itself made. These reactions were searched, unless a note says otherwise: the sort that is fastest on the clean face and up to two others, at the roomiest places that the layer leaves, and the likeliest of a few sorts of attack on the inhibitor. For each, the precursor was lowered into the layer from up to 32 starts, held with its bonds half made, and annealed. The lowest structures were climbed to saddles, or scanned along those bonds. Where the top was low, the precursor was also drawn back out by stages, to look for a higher point on its way in. DFT then converged the best path's top and its products, but didn't follow the path between them. A saddle has a negative curvature in DFT along the reacting bonds, and may have soft unstable motions besides. Where none was reached, the top is a structure that springs held, without the springs' energy, which can lie above or below the true saddle. Where the way in has a top too, the values are for the one whose free energy at 500 K is estimated to be higher, and each rate takes whichever is higher by its own method and temperature. A second learned potential also annealed some of the best structures, and its structure is used where DFT found that clearly lower. A lower pose or path, or another reaction altogether, may exist.", "states": "All of these are r²SCAN+rVV10's, unless a key names another method. An atom's number is its place in the cell, and a bonded neighbour is any atom within about 1.3 times the sum of the covalent radii, which at a saddle can be a mere contact. Energies count from the surface before the step, with any arriving gas far away. A slab's gap and edges are those of the whole thin slab at its k-points, surface states and underside included, so they aren't the material's own. The dipole is the whole cell's, and is positive where its positive end is on top. The room above a site is the mean distance to the inhibitors' nearest heavy atom from points 1.5, 3 and 4.5 Å above it, each counted up to 6 Å. Positions are those of the precursor and the atoms that hold it, with the vacuum along +z.", "rates": "Rates are by transition-state theory, from each named method's energies on r²SCAN+rVV10's structures, with a value for each temperature. The spread is the range of the methods' logarithms. rev-vdW-DF2 and optB88-vdW are close kin, so their agreement shows little. Gases are ideal, with their translation, rigid rotation, symmetry number and spin. Calculated vibrations are r²SCAN+rVV10's harmonic ones, of the whole molecule and of the surface's light atoms that it engages. A small imaginary one counts as real, and any under 50 cm⁻¹ is raised to that. Vibrations from the clean face are r²SCAN+rVV10's harmonic ones for the same sort of state without the inhibitor, so they leave out any entropy that crowding takes. Estimated vibrations come from a rule of ours, which turns a gas's rigid motions into soft vibrations and is fitted to calculated ones, so their prefactors are only typical ones. On 919 calculated states, most of them outside that fit, it misses the free energy's thermal part by 12% on average (about 13-fold in a rate at 280 °C), and by far more with bulky ligands, so it's shifted to match a like calculated state where there is one. Every site is taken to cover 0.2 nm², to match the calculated one, to ignore its neighbours and to trap each molecule that strikes it while it's empty. Desorption follows from that by detailed balance. “At once” marks a constant over kT/h, about 10¹³ s⁻¹, where this theory fails and no spread is given. A reaction's rate is how fast an unreacted site is converted for good, if that were its only reaction. A product can fall back until its by-product leaves, or until a further step uses it up, which is assumed to take a second. Only the time that a site spends unreacted is counted, so a rate can exceed that step's. The rate includes the wait for a molecule, so it can't exceed the collisions, and methods that all reach that limit may still differ on the barrier. Tunnelling, other conformers and a weakly bound molecule's free gliding are left out, so the spread isn't the whole error. These are single steps on an ideal face, and not rates of growth."}, "known_errors": ["This method's transition states missed our check against measurements: r²SCAN+rVV10 put 18 of 19, mostly of small molecules on silicon and metals, lower against the gas than experiments do, and was off by 0.38 eV on average (76% of their mean size, or 3.7 decades in a rate at 250 °C), and rev-vdW-DF2 by 0.30 eV (59%). A second check judged r²SCAN+rVV10's mean errors by pass marks that we fixed beforehand. Its measurements are mostly of small molecules, and its desorptions mostly of weakly bound ones, near 200 K. The 55 free-energy barriers to desorption from metals were 22% off, mostly too high, which passes, but is no better than guessing one value for all (rev-vdW-DF2 was 30% off, mostly too low, and misses). Without Au and Ag r²SCAN+rVV10's error is 32%, which would miss. The 31 on bare oxides and graphite were 18% off, which passes (rev-vdW-DF2 was 29% off, and misses). The 20 prefactors of desorption were 1.5 decades off, mostly too high, which only just passes, but is no better than guessing one value for all. The 16 free-energy barriers to a first reaction on metals were 26% off, mostly too low, which misses (rev-vdW-DF2 was 26% off, mostly too low, and misses). The 14 free-energy barriers to a layer's decomposition on metals were 51% off, mostly too high, which misses, and is no better than guessing one value for all (rev-vdW-DF2 was 50% off, and misses). The worst was four times too high, in a perfect layer that left its fragments no free site, and 3 more layers gave no value. The 10 chances that a precursor reacts at a collision were 4.2 decades off, too high in 8, which misses, and is no better than guessing one value for all (rev-vdW-DF2 was 4.0 decades off, too high in 8, and misses). About half of those references are our estimates from the dose that saturates a face, whereas the calculation is for its best site. The 12 chances that H₂ or CH₄ reacts at a collision with a metal were 1.6 decades off, too high in 12, which passes (rev-vdW-DF2 was 1.0 decades off, too high in 10, and passes). The 43 full layers' densities were 27% off, which misses. On metals the outcome was right for 42 of 43 molecules that react on heating, and 18 of 27 that leave whole, which misses. Another 5 of its slowest cases hadn't ended. No rate was checked for a precursor of Mo, Ru or Hf, on a native oxide, or for any precursor on a layer.", "The layer is one packing in a small periodic cell, on an ideal slab, and a missing molecule repeats in every cell. A real layer has a range of gaps, and boundaries and dirt, and can spread aside to make room. A co-reactant can also change it, as by hydrolysing a silane's remaining ligands. So these numbers don't say whether a real film grows. No barrier in a layer has been checked against a measurement.", "Forty cases on layers were searched again, from another seed and with twice the effort. In r²SCAN+rVV10, 76 bound states moved by 0.06 eV on average (5% of the binding), and three were lower by 0.2 to 0.9 eV. 126 reactions' tops moved by 0.15 eV (13% of their mean distance from the gas's level): 12 were lower by 0.2 to 1.3 eV, and 14 higher by 0.2 to 1.0. So the fastest rate at 250 °C moved over a hundredfold on 17 of 75 faces. Both searches share their potentials and their rules for sites, and can miss the same path.", "Outside the rates, energies are electronic ones, extrapolated to no smearing, with no zero-point, thermal or entropy terms and no spin–orbit coupling. They hold for this slab and coverage, and the slab's size wasn't varied for this case.", "These are calculated steps on ideal slabs, and no forecast of whether or where a film grows, even where the methods agree. A rule that we built on such steps called 22 of 50 published cases of selective deposition rightly (44%), where always saying “no selectivity” gets 25.", "The SiO₂ slab isn't in its lowest form. The values here count from the slab as it was prepared, unless they say otherwise."], "doubts": ["This is one patch of 1.5 nm² of one glass, whose sites differ from each other and from other patches'. It has strained small rings, and hollows about 5 Å deep."], "on_the_full_layer": {"doubts": ["Some of these results are doubtful; see the notes after them."], "the_layer_alone": {"room_above_the_roomiest_site_Å": 3.6, "gap_eV": {"r²SCAN+rVV10": 3.87, "HSE06-D3(BJ)": 4.78}, "band_edges_from_the_vacuum_eV": {"r²SCAN+rVV10": {"highest_filled": -5.0, "lowest_empty": -1.13}, "HSE06-D3(BJ)": {"highest_filled": -5.66, "lowest_empty": -0.88}}, "dipole_e_Å": 0.12}, "binding": {"value": {"quantity": "adsorption energy of the whole precursor, which is negative where it binds", "eV": {"r²SCAN+rVV10": -1.11, "HSE06-D3(BJ)": -0.97, "optB88-vdW": -1.06, "rev-vdW-DF2": -0.91}, "agreement": "The slab's 4 methods with dispersion agree on the sign, and span 0.20 eV, or 18% of r²SCAN+rVV10's value."}, "held_by": "bonding of its Mo to an inhibitor's N", "shortest_distances_Å": {"its Mo to an inhibitor's N": 2.51}, "height_of_its_Mo_above_the_undisturbed_layer's_highest_heavy_atom_Å": 2.2, "bader_charge_of_the_bound_molecule_e": -0.14}, "reactions": [{"sort": "exchange of its F with the face's O–H", "equation": "O–H* + MoOF₄ → O–MoOF₃* + HF"}, {"sort": "scission of its Mo–F bond", "equation": "MoOF₄ → MoOF₃* + F*"}, {"sort": "an attack across the Si–O bond that anchors the inhibitor", "equation": "O–[C₄H₁₂NSi]* + MoOF₄ → O–MoOF₃* + [C₄H₁₂NSi]F"}], "not_searched": ["The clean face's reaction O–H* + MoOF₄ → O–MoF₄(OH)* wasn't searched here."], "rates": {"celsius": [250, 400, 550], "gas_pressure_Pa": 10, "log10_collisions_with_a_site_per_second": [4.2, 4.2, 4.1], "the_whole_molecule": {"vibrations": "estimated", "entropy_of_adsorption_J_per_mol_K_at_400_C_and_1_bar": -194, "desorption": {"log10_prefactor_per_second_at_400_C": 18.1, "arrhenius_activation_energy_eV_at_400_C": {"r²SCAN+rVV10": 1.09, "rev-vdW-DF2": 0.9, "optB88-vdW": 1.04, "HSE06-D3(BJ)": 0.96}, "log10_rate_constant_per_second": {"r²SCAN+rVV10": [7.6, 9.9, 11.4], "rev-vdW-DF2": [9.4, 11.4, 12.6], "optB88-vdW": [8.0, 10.3, 11.7], "HSE06-D3(BJ)": [8.9, 10.9, 12.2], "spread": [1.8, 1.5, 1.2]}}, "log10_share_of_sites_taken_if_it_did_not_react": {"r²SCAN+rVV10": [-3.3, -5.8, -7.3], "rev-vdW-DF2": [-5.2, -7.2, -8.5], "optB88-vdW": [-3.8, -6.1, -7.6], "HSE06-D3(BJ)": [-4.6, -6.8, -8.1], "spread": [1.9, 1.4, 1.2]}}, "reactions": [{"equation": "O–H* + MoOF₄ → O–MoOF₃* + HF"}, {"equation": "MoOF₄ → MoOF₃* + F*"}, {"equation": "O–[C₄H₁₂NSi]* + MoOF₄ → O–MoOF₃* + [C₄H₁₂NSi]F, where the inhibitor's group is in square brackets", "vibrations": "estimated", "over_its_transition_state_from_the_bound_molecule": {"log10_prefactor_per_second_at_400_C": 13.2, "log10_rate_constant_per_second": {"r²SCAN+rVV10": [-6.6, -2.2, 0.6], "rev-vdW-DF2": [-7.1, -2.6, 0.3], "optB88-vdW": [-6.2, -1.9, 0.9], "HSE06-D3(BJ)": [-7.9, -3.2, -0.2], "spread": [1.7, 1.3, 1.1]}}, "log10_rate_per_site_per_second_if_it_were_the_only_reaction": {"r²SCAN+rVV10": [-9.9, -7.9, -6.6], "rev-vdW-DF2": [-12.4, -9.8, -8.2], "optB88-vdW": [-10.0, -8.0, -6.7], "HSE06-D3(BJ)": [-12.6, -10.0, -8.3], "spread": [2.7, 2.1, 1.7]}}]}, "notes_on_the_results": {"doubts": ["D3's coefficients for Mo switch near these structures, by a step of about 0.10 eV for each such atom, so HSE06-D3(BJ)'s values are less sure."]}}, "on_the_layer_with_one_molecule_missing": {"doubts": ["Some of these results are doubtful; see the notes after them."], "the_layer_alone": {"room_above_the_roomiest_site_Å": 5.0, "gap_eV": {"r²SCAN+rVV10": 3.87, "HSE06-D3(BJ)": 4.79}, "band_edges_from_the_vacuum_eV": {"r²SCAN+rVV10": {"highest_filled": -5.25, "lowest_empty": -1.39}, "HSE06-D3(BJ)": {"highest_filled": -5.95, "lowest_empty": -1.16}}, "dipole_e_Å": -0.1}, "binding": {"notes_on_the_results": {"doubts": ["No sound bound state of the whole precursor was found."]}}, "reactions": [{"sort": "exchange of its F with the face's O–H", "equation": "O–H* + MoOF₄ → O–MoOF₃* + HF"}, {"sort": "scission of its Mo–F bond", "equation": "MoOF₄ → MoOF₃* + F*", "outcome": "DFT converged a saddle, which in the learned potential leads from the whole precursor to the products. On the way in between the inhibitors, the potential found no hump that lay above both its own top of the reaction and a level 1.1 eV under the gas.", "values": [{"quantity": "energy of the saddle, from the layer and the gas apart", "eV": {"r²SCAN+rVV10": 0.92, "HSE06-D3(BJ)": 1.0, "optB88-vdW": 0.89, "rev-vdW-DF2": 1.2}, "agreement": "The slab's 4 methods with dispersion agree on the sign, and span 0.31 eV, or 34% of r²SCAN+rVV10's value."}, {"quantity": "that top less the same reaction's on the clean face, each from its own reactants apart, in its own cell and at its own best site, which needn't be the same one", "eV": {"r²SCAN+rVV10": 1.17, "HSE06-D3(BJ)": 1.16, "optB88-vdW": 1.12, "rev-vdW-DF2": 1.26}, "agreement": "The slab's 4 methods with dispersion agree on the sign, and span 0.14 eV, or 12% of r²SCAN+rVV10's value."}, {"quantity": "reaction energy with all the products on the surface, from the layer and the gas apart", "eV": {"r²SCAN+rVV10": -0.87, "HSE06-D3(BJ)": -0.92, "optB88-vdW": -0.92, "rev-vdW-DF2": -0.65}, "agreement": "The slab's 4 methods with dispersion agree on the sign, and span 0.27 eV, or 31% of r²SCAN+rVV10's value."}], "states": [{"state": "the reaction's top", "energy_eV": 0.92, "lengths_Å": {"Mo136–O90": 1.93, "F138–Si69": 1.65, "Mo136–F138": 2.41, "O90–Si69": 2.38}, "height_of_its_Mo_above_the_undisturbed_layer's_highest_heavy_atom_Å": -2.6, "bonded_neighbours_Å": {"Si69": "O76 1.60, O77 1.62, O58 1.67, F138 1.65", "O90": "H91 0.97, Mo136 1.93", "Mo136": "O137 1.67, O90 1.93, F139 1.85, F140 1.85, F141 1.86, F138 2.41", "F138": "Si69 1.65, Mo136 2.41"}, "bader_charges_e": {"Si69": 3.34, "O90": -1.17, "Mo136": 2.96, "F138": -0.85}, "gap_eV": {"r²SCAN+rVV10": 0.05, "HSE06-D3(BJ)": 0.73}, "dipole_e_Å": -0.21}, {"state": "the products on the surface", "energy_eV": -0.87, "lengths_Å": {"Mo136–O90": 1.84, "F138–Si69": 1.58, "Mo136–F138": 4.8, "O90–Si69": 4.54}, "height_of_its_Mo_above_the_undisturbed_layer's_highest_heavy_atom_Å": -1.6, "bonded_neighbours_Å": {"Si69": "F138 1.58, O77 1.59, O76 1.60, O58 1.65", "O90": "H91 0.97, Mo136 1.84", "Mo136": "O137 1.66, O90 1.84, F139 1.85, F140 1.86, F141 1.92", "F138": "Si69 1.58"}, "bader_charges_e": {"Si69": 3.36, "O90": -1.06, "Mo136": 2.95, "F138": -0.87}, "gap_eV": {"r²SCAN+rVV10": 0.5, "HSE06-D3(BJ)": 1.52}, "dipole_e_Å": -0.49}], "notes_on_the_results": {"doubts": ["The search met a form of the layer that lies 0.30 eV below the one that it was given, and its energies count from that."]}}, {"sort": "an attack across the Si–O bond that anchors the inhibitor", "equation": "O–[C₄H₁₂NSi]* + MoOF₄ → O–MoOF₃* + [C₄H₁₂NSi]F", "outcome": "DFT converged a saddle. On the way in between the inhibitors, the potential found no hump that lay above both its own top of the reaction and a level 1.1 eV under the gas.", "doubts": ["Some of these results are doubtful; see the notes after them."], "values": [{"quantity": "energy of the saddle, from the layer and the gas apart", "eV": {"r²SCAN+rVV10": 0.43, "HSE06-D3(BJ)": 0.56, "optB88-vdW": 0.39, "rev-vdW-DF2": 0.62}, "agreement": "The slab's 4 methods with dispersion agree on the sign, and span 0.23 eV, or 53% of r²SCAN+rVV10's value."}, {"quantity": "reaction energy with all the products on the surface, from the layer and the gas apart", "eV": {"r²SCAN+rVV10": -0.95, "HSE06-D3(BJ)": -0.98, "optB88-vdW": -0.99, "rev-vdW-DF2": -0.78}, "agreement": "The slab's 4 methods with dispersion agree on the sign, and span 0.21 eV, or 22% of r²SCAN+rVV10's value."}, {"quantity": "reaction energy with its last product in the gas, from the layer and the gas apart", "eV": {"r²SCAN+rVV10": -0.03, "HSE06-D3(BJ)": -0.09, "optB88-vdW": 0.03, "rev-vdW-DF2": 0.02}, "agreement": "The slab's 4 methods with dispersion lie on both sides of zero, and span 0.12 eV."}], "notes": ["HSE06-D3(BJ)'s values are less sure, since the program warned of the reaction's top (dispersion reference change)."], "states": [{"state": "the reaction's top", "energy_eV": 0.43, "lengths_Å": {"Si118–F138": 1.95, "Mo136–O99": 2.01, "Si118–O99": 2.09, "Mo136–F138": 2.07}, "height_of_its_Mo_above_the_undisturbed_layer's_highest_heavy_atom_Å": -2.7, "bonded_neighbours_Å": {"O99": "Si79 1.67, Si118 2.09, Mo136 2.01", "Si118": "N128 1.71, C123 1.87, C119 1.88, F138 1.95, O99 2.09", "Mo136": "O137 1.66, O99 2.01, F140 1.84, F141 1.87, F139 1.87, F138 2.07", "F138": "Si118 1.95, Mo136 2.07"}, "bader_charges_e": {"O99": -1.48, "Si118": 3.05, "Mo136": 3.01, "F138": -0.8}, "gap_eV": {"r²SCAN+rVV10": 0.4, "HSE06-D3(BJ)": 1.24}, "dipole_e_Å": -0.19}, {"state": "the products on the surface", "energy_eV": -0.95, "lengths_Å": {"Si118–F138": 1.67, "Mo136–O99": 1.85, "Si118–O99": 4.16, "Mo136–F138": 2.41}, "height_of_its_Mo_above_the_undisturbed_layer's_highest_heavy_atom_Å": -1.6, "bonded_neighbours_Å": {"O99": "Si79 1.63, Mo136 1.85", "Si118": "F138 1.67, N128 1.69, C119 1.85, C123 1.85", "Mo136": "O137 1.66, O99 1.85, F140 1.86, F141 1.87, F139 1.87, F138 2.41", "F138": "Si118 1.67, Mo136 2.41"}, "bader_charges_e": {"O99": -1.32, "Si118": 3.11, "Mo136": 2.99, "F138": -0.89}, "gap_eV": {"r²SCAN+rVV10": 0.8, "HSE06-D3(BJ)": 1.79}, "dipole_e_Å": -0.28}, {"state": "the surface without what leaves", "energy_eV": -0.03, "lengths_Å": {"Mo136–O99": 1.83}, "height_of_its_Mo_above_the_undisturbed_layer's_highest_heavy_atom_Å": -2.4, "bonded_neighbours_Å": {"O99": "Si79 1.65, Mo136 1.83", "Mo136": "O137 1.66, O99 1.83, F140 1.86, F141 1.87, F139 1.87"}, "bader_charges_e": {"O99": -1.31, "Mo136": 2.96}, "gap_eV": {"r²SCAN+rVV10": 0.76, "HSE06-D3(BJ)": 1.71}, "dipole_e_Å": -0.43}], "notes_on_the_results": {"doubts": ["Its saddle wasn't followed down to the reactants and the products.", "The search met a form of the layer that lies 0.30 eV below the one that it was given, and its energies count from that."]}}], "not_searched": ["The clean face's reaction O–H* + MoOF₄ → O–MoF₄(OH)* wasn't searched here."], "rates": {"celsius": [250, 400, 550], "gas_pressure_Pa": 10, "log10_collisions_with_a_site_per_second": [4.2, 4.2, 4.1], "reactions": [{"equation": "O–H* + MoOF₄ → O–MoOF₃* + HF"}, {"equation": "MoOF₄ → MoOF₃* + F*", "note": "By r²SCAN+rVV10 at 550 °C its product mostly falls back, so its rate rests on the assumed further step, and would be higher if that is quicker.", "vibrations": "estimated", "log10_rate_per_site_per_second_if_it_were_the_only_reaction": {"r²SCAN+rVV10": [-9.9, -8.0, -8.5], "rev-vdW-DF2": [-12.6, -10.0, -9.9], "optB88-vdW": [-9.6, -7.7, -8.2], "HSE06-D3(BJ)": [-10.7, -8.5, -8.2], "spread": [3.0, 2.3, 1.7]}}, {"equation": "O–[C₄H₁₂NSi]* + MoOF₄ → O–MoOF₃* + [C₄H₁₂NSi]F, where the inhibitor's group is in square brackets", "vibrations": "estimated", "log10_rate_per_site_per_second_if_it_were_the_only_reaction": {"r²SCAN+rVV10": [-5.3, -4.3, -3.6], "rev-vdW-DF2": [-7.2, -5.7, -4.8], "optB88-vdW": [-4.9, -4.0, -3.3], "HSE06-D3(BJ)": [-6.6, -5.2, -4.3], "spread": [2.3, 1.7, 1.5]}}]}, "notes_on_the_results": {"doubts": ["D3's coefficients for Mo switch near these structures, by a step of about 0.09 eV for each such atom, so HSE06-D3(BJ)'s values are less sure."]}}, "run_times": ["annealing of the layer with the learned potential PET-MAD and D3(BJ), 2 runs (135 to 152 atoms): 984 to 1,276 s each on 16 vCPUs (AMD EPYC).", "search for the precursor's poses on the layer with the learned potential PET-MAD and D3(BJ), 2 runs (141 to 158 atoms): 705 to 976 s each on 16 vCPUs (AMD EPYC, Intel Xeon).", "search for the precursor's reaction in the layer with the learned potential PET-MAD and D3(BJ), 6 runs (141 to 158 atoms): 1,936 to 3,867 s each on 16 vCPUs (AMD EPYC, Intel Xeon).", "r²SCAN+rVV10 relaxation of a molecule in the DFT code, with the learned potential PET-MAD choosing the steps, 4 runs (2 to 19 atoms): 30 to 99 s each on 8 vCPUs (AMD EPYC, Intel Xeon).", "r²SCAN+rVV10 single point of a molecule in the DFT code, with a search for lower electronic states, 4 runs (2 to 19 atoms): 26 to 149 s each on 8 vCPUs (AMD EPYC, Intel Xeon).", "r²SCAN+rVV10 relaxation, with the learned potential PET-MAD choosing the steps, 24 runs (122 to 158 atoms): 41 to 312 s each on 16 vCPUs (AMD EPYC, Intel Xeon).", "anneals by molecular dynamics, and relaxations with a learned potential, and not DFT, 9 runs (141 to 158 atoms): 59 to 205 s each on one shared H100.", "r²SCAN+rVV10 single point, with a search for lower electronic states, 19 runs (122 to 158 atoms): 80 to 489 s each on 16 vCPUs (AMD EPYC, Intel Xeon).", "r²SCAN+rVV10 search for a saddle in the DFT code, with the learned potential PET-MAD choosing the steps, 11 runs (141 to 158 atoms): 80 to 1,197 s each on 16 vCPUs (AMD EPYC, Intel Xeon).", "rev-vdW-DF2 single point, with a search for lower electronic states, 2 runs (135 to 152 atoms): 79 to 147 s each on 16 vCPUs (Intel Xeon).", "optB88-vdW single point, with a search for lower electronic states, 2 runs (135 to 152 atoms): 71 to 106 s each on 16 vCPUs (AMD EPYC, Intel Xeon).", "HSE06-D3(BJ) single point, with a search for lower electronic states (152 atoms): 218 s on 16 vCPUs (AMD EPYC).", "rev-vdW-DF2 single point of a molecule in the DFT code, with a search for lower electronic states, 4 runs (2 to 19 atoms): 18 to 62 s each on 8 vCPUs (AMD EPYC, Intel Xeon).", "optB88-vdW single point of a molecule in the DFT code, with a search for lower electronic states, 4 runs (2 to 19 atoms): 21 to 150 s each on 8 vCPUs (AMD EPYC, Intel Xeon).", "HSE06-D3(BJ) single point of a molecule in the DFT code, with a search for lower electronic states, 3 runs (2 to 19 atoms): 21 to 97 s each on 8 vCPUs (AMD EPYC, Intel Xeon).", "rev-vdW-DF2 single points on 9 structures in the DFT code, with a search for lower electronic states (158 atoms): 1,108 s on 16 vCPUs (AMD EPYC).", "optB88-vdW single points on 9 structures in the DFT code, with a search for lower electronic states (158 atoms): 936 s on 16 vCPUs (AMD EPYC).", "HSE06-D3(BJ) single points on 9 structures in the DFT code, with a search for lower electronic states (158 atoms): 3,527 s on 16 vCPUs (Intel Xeon).", "r²SCAN+rVV10 force constants by finite differences in the DFT code, 4 runs (135 to 158 atoms): 291 to 1,782 s each on 16 vCPUs (AMD EPYC, Intel Xeon).", "r²SCAN+rVV10 force constants by finite differences in the DFT code (6 atoms): 301 s on 8 vCPUs (Intel Xeon).", "HSE06-D3(BJ) single point, with a search for lower electronic states (135 atoms): 16 s on one H200.", "HSE06-D3(BJ) single point of a molecule in the DFT code, with a search for lower electronic states (19 atoms): 25 s on 16 vCPUs (AMD EPYC).", "rev-vdW-DF2 single points on 8 structures in the DFT code, with a search for lower electronic states (141 atoms): 1,394 s on 16 vCPUs (Intel Xeon).", "optB88-vdW single points on 8 structures in the DFT code, with a search for lower electronic states (141 atoms): 613 s on 16 vCPUs (AMD EPYC).", "HSE06-D3(BJ) single points on 8 structures in the DFT code, with a search for lower electronic states (141 atoms): 4,901 s on 16 vCPUs (Intel Xeon)."]}